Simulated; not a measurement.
{"formula": "Mg14ZrZn", "space_group": "P-6m2", "property": "orbital make-up of the electronic states", "method": {"name": "r²SCAN, with Löwdin's projections of the states", "program": "our DFT code", "known_error": "In our tests on 61 crystals, our DFT code and VASP agreed within 0.05 eV on a centre and 1 point on a share nine times in ten, but another choice of orbitals often changes a share by 10 to 60% of itself, and typically moves a centre by 0.1 eV, or by 0.3 for an early metal's d and 0.7 for a metal's p."}, "notes": ["Our DFT code projects the states on free atoms' orbitals, made orthogonal by Löwdin's method, and our own script averages over energy, so counts and shares are approximate.", "A shell's centre is the mean energy of the middle 80% of its filled states, over all its element's atoms, and its marks are the means around their 10% and 90% points. Its count includes its share of the bonds, so a formally empty shell has one too.", "In our tests against measurement (in arXiv:1505.05245 and arXiv:2007.11150), r²SCAN put the d states of Zn and Cd 1.6 to 3.2 eV too high.", "Energies are from the Fermi level, and states are counted down to −17 eV. A shell may have gaps between its marks, so its centre is a mean and needn't be a level. Weight in a distant band can pull a mark far out, and the centre too.", "Densities of states are of both spins, and are converged to about 5%, except beside narrow peaks and in dips. Those at the Fermi level are averaged over about 0.1 eV, so beside a steep edge they take in its tail."], "caution": "Some of these results are doubtful; see the notes after them.", "values": {"filled_shells": {"Zr 4d": {"electrons_per_atom": 4.0, "centre_eV": -1.03, "lower_mark_eV": -2.9, "upper_mark_eV": -0.2}, "Zn 3d": {"electrons_per_atom": 10.0, "centre_eV": -7.38, "lower_mark_eV": -7.4, "upper_mark_eV": -7.3}}, "states_at_the_fermi_level_per_eV_per_atom": 0.43, "mean_states_per_eV_per_atom_in_ranges_from_the_fermi_level": {"−1.5 to 0 eV": 0.47, "−0.3 to 0 eV": 0.42, "0 to 0.3 eV": 0.44, "0 to 1.5 eV": 0.44}, "shares_at_the_fermi_level_percent": {"Zr 4d": 28, "the rest": 72}, "states_at_the_fermi_level_per_eV_per_atom_of_its_element": {"Zr 4d": 1.93, "Zn 3d": 0.003}}, "structure": {"cell": {"a": 6.34, "c": 10.048}, "sites": [["Mg", "2g", 0, 0, 0.2412], ["Mg", "3j", 0.8281, 0.1719, 0], ["Mg", "3k", 0.8361, 0.1639, 0.5], ["Mg", "6n", 0.495, 0.505, 0.2555], ["Zr", "1c", "1/3", "2/3", 0], ["Zn", "1d", "1/3", "2/3", 0.5]], "relaxed_in": "r²SCAN", "starting_structure": "a calculated one from the Alexandria database"}, "ground_state": {"method": "r²SCAN", "program": "our DFT code", "energy_above_hull_meV_per_atom": 57, "magnetic_order": "none"}, "notes_on_the_results": {"notes": ["Within 1.5 eV of the Fermi level the density of states, per eV and atom and averaged over about 0.1 eV, is highest (0.58) at −0.80 eV. Within 1.5 eV of the Fermi level it is lowest (0.36) at +1.15 eV.", "The rest of the states lies in shells that aren't named, such as most elements' outer s, or in no orbital, as between the atoms. At the Fermi level it is so large that the named shells are a poor description. Most metals' empty p shells aren't projected on, so their neighbours' counts and shares take in part of that weight.", "The remaining notes are on the crystal's structure and ground state.", "Another structure of this formula, one from the Materials Project in space group Amm2, lies 6 meV per atom below the crystal."]}, "run_times": {"this_property": ["Our DFT code, r²SCAN single point with density of states (16 atoms, 196 k-points, 1,008-point k-mesh for the density of states): 43 s on 16 vCPUs (AMD EPYC)."]}}